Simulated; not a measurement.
{"reaction": "[SnCl(H₂O)₅]³⁺ + Cl⁻ ⇌ [SnCl₂(H₂O)₄]²⁺ + H₂O", "what": "Binding of Cl⁻, to give Sn(IV) with 2 × chloride, at a net charge of +2", "ligand": {"name": "chloride", "as_a_neutral_molecule": "HCl", "SMILES_without_its_movable_protons,_and_with_its_donors_numbered": "[Cl-:1]"}, "about": "An equilibrium in water at 25 °C and infinite dilution, of the sort that decides what wet etches, cleans and polishes dissolve and keep in solution. A complex here has one central atom, and is given in its lowest form found, with whatever number of bound waters that has. Ions and ligands are crossed to fill series, so many of these species would really precipitate, polymerise or react further, or form too slowly to be seen, and none of that is considered.", "series": ["Binding of Cl⁻, to give M(IV) with 2 × chloride, at a net charge of +2", "Binding of L, with a charge of −1, to give Sn(IV) with 2 × L, at a net charge of +2", "Binding of Cl⁻, to give Sn(IV) with n × chloride, at a net charge of +4 − n"], "method": {"solvent": "There are two models of the water, both inside a continuum. The fuller one gives each solute 12 explicit outer waters, beyond any that are bound to its centre. The other has no outer waters. The continuum has no hydrogen bonds, and hydrates small or highly charged ions too weakly, so without outer waters a reaction that neutralises charge is often too favourable by many powers of ten.", "structures": "The learned potential OrbMol-v2, with a cheap continuum and corrections from DFT, searched the number of bound waters, the donors, the protons' places, the shape and the conformation. The lowest forms were then relaxed in B3LYP-D4 by PySCF, in C-PCM water with SMD's radii, with def2-SVP on H to F, def2-TZVP on heavier atoms (less the main groups' f functions), and diffuse functions on N, chalcogens and halogens. They were ranked by their free energy in ωB97M-V, the main method, less 8 kJ/mol for each bound water, which is our estimate of its gain from outer waters. The lowest was given outer waters, as were any close second and any likely form with one or two more bound waters, which may last only among outer ones. The lowest of those was then taken, by that method and the potential's vibrations, or by DFT's own where those were in doubt. It's used in every method. The model with no outer waters uses the form from which that cluster was begun, which needn't be its own lowest. Except under its clusters, a species is described below as it is with no outer waters.", "outer_waters": "The learned potential searched about 250 arrangements of the outer waters on that form, and B3LYP-D4 relaxed the whole of the likeliest cluster in which the solute keeps its protons and ligands. Its vibrations are from one-sided differences of DFT's forces, less the potential's estimate of their anharmonic error. A solute X has the chemical potential of X(H₂O)₁₂, less that of (H₂O)₁₂ at a twelfth of the liquid's concentration. One minimum so stands for the liquid's many arrangements. Bound waters may come off as it relaxes, which leaves more than 12 outer ones, and those further ones are subtracted at water's own chemical potential. The solute's conformation isn't searched again among the waters, so it may keep an inner hydrogen bond that they would really open. A free ligand, or an ion with only water's ligands, usually has the mean of two or three independent searches. Any CCSD(T) value with outer waters is ωB97M-V's, plus what CCSD(T) changes in the reaction without them, in which each proton is for this counted as H₃O⁺ less H₂O. There is none if a species has another form among the waters.", "free_energies": "All methods share the terms for nuclear motion: a rigid rotor with B3LYP-D4's unscaled harmonic vibrations, from differences of its forces, with Grimme's free-rotor entropy for modes under about 100 cm⁻¹. Small imaginary wavenumbers, which waters' nearly free turns often give, count as real. The terms include the spin's multiplicity and the symmetry number, which for a complex and its clusters is that of its donors on the nearest ideal polyhedron, halved if it's chiral and its ligand isn't. A linear complex has the whole molecule's, if that is larger. Other forms, conformers and orbital degeneracy aren't counted. Solutes are at 1 mol/L, and water is the pure liquid.", "energies": "Final energies are single points by PySCF, in the def2-TZVPD basis with density fitting, in SMD's continuum of water at 25 °C, with SMD18's radii for Br and I and at least 2 Å for each metal. Elements past Kr have def2's scalar-relativistic core potentials, and there is no other relativity, no spin–orbit coupling and no counterpoise correction. The second continuum is C-PCM, with 1.2 times the van der Waals radii (1.32 Å for H, and at least 2.4 Å for metals) and no surface tensions. The values in a vacuum are on the same structures. There most ions with two or more negative charges don't bind their last electrons, which only the basis holds in. CCSD(T) is a composite estimate of its basis limit in a vacuum, with ωB97M-V's solvation energy added: Hartree–Fock in quadruple zeta, MP2's correlation extrapolated from triple and quadruple zeta (both by PySCF), and Psi4's DLPNO-CCSD(T) less its local MP2 in triple zeta, with its normal cut-offs, but for a tight one on pairs and looser ones on triples. The bases are jun-cc-pV(n+d)Z for H, B to F and Al to Cl, cc-pwCVnZ for the d block, and aug-cc-pwCVnZ less its highest diffuse shell for the heavier p block, with core potentials from Cu on. The d block's outer cores and the heavier p block's d shells are correlated, and other cores are frozen. On 14 small reactions of ours, the local approximation was 0.014 eV (0.6% of their mean size) from canonical CCSD(T) on average, and at most 0.04 eV (3%), and bound every complex a little too weakly.", "water": "With outer waters, a water molecule's chemical potential is the step from (H₂O)₁₂ to (H₂O)₁₃, by the means of about 16 searches of each. Without them, it's that of one molecule in the continuum, at 55.34 mol/L.", "properties": "Charges, spins and Wiberg's bond orders are of ωB97M-V's orbitals in SMD, in intrinsic atomic orbitals that are built on the free atoms' Hartree–Fock orbitals. The frontier levels are that calculation's too, where the lowest empty one is often a diffuse state, and the dipole is about the centre of mass.", "tests": "Of 464 species that were searched again with twice the starts, 13 came out over 14 kJ/mol lower with outer waters, which is 2.5 powers of ten in a constant, and 13 as much higher. The largest fall was 25 kJ/mol. Of 925 searches of outer waters on ions that had several, 1 ended over 25 kJ/mol above their middle one, or the lower of two. Such a stray is left out, but wouldn't be noticed in a complex with a ligand, which nearly always has only one. In 189 reactions with no outer waters, ωB97M-V/def2-QZVPPD was 2.9 kJ/mol from the main method on average (4.2% of their free energies' mean size). In 189 reactions with no outer waters, ωB97M-V by Psi4 was 0.9 kJ/mol from the main method on average (1.3% of their free energies' mean size).", "runs": "The runs below include those on rival forms, whose warnings needn't apply to the forms that are used."}, "results": [{"model": "with 12 outer waters", "equation": "[SnCl(H₂O)₅]³⁺ + Cl⁻ ⇌ [SnCl₂(H₂O)₄]²⁺ + H₂O", "known_error": "Against 553 binding constants that were measured, or follow from measured constants, ωB97M-V's values with 12 outer waters were 2.5 powers of ten off on average (50% of their mean size), with a mean error of +1.8. The other methods' average misses were: PBE0-D3(BJ) 3.3, r²SCAN-D4 2.9, CCSD(T) 2.5 (on 131). Between like-charged cases that differ only in the ion or the ligand, the 2741 changes were off by 67% of their measured mean size, and 92% of the 1754 of a power of ten or more had the right sign. Within one oxidation state, the 2708 changes were off by 67% of their measured mean size, and 92% of the 1736 of a power of ten or more had the right sign. The check of ωB97M-V, whose marks were 2 powers of ten, 50% and 85%, was missed. For the 270 with a ligand that we class, like this one, as binding by one donor, the mean error was +0.3, with a standard deviation of 1.9. For the 51 with this case's charges, the mean error was +0.3, with a standard deviation of 2.1. For the 4 with this ion, the mean error was −1.0. For the 39 with this ligand, the mean error was −1.0, with a standard deviation of 2.0.", "scatter": "Independent searches of one solute's outer waters scatter by about 6 kJ/mol, which here is a standard deviation of about 1.5 in the value.", "log₁₀ K of binding": {"ωB97M-V": 4.4, "PBE0-D3(BJ)": 4.1, "r²SCAN-D4": 2.8, "CCSD(T)": 6.2}, "agreement": "The 4 methods agree in sign, and span 3.4, or 77% of ωB97M-V's value. They share the structures and the model of the water, whose errors aren't in that spread."}, {"model": "with no outer waters", "equation": "[SnCl(H₂O)₅]³⁺ + Cl⁻ ⇌ [SnCl₂(H₂O)₄]²⁺ + H₂O", "known_error": "Against 553 binding constants that were measured, or follow from measured constants, ωB97M-V's values with no outer waters were 9.3 powers of ten off on average (185% of their mean size), with a mean error of +9.3. The other methods' average misses were: PBE0-D3(BJ) 10.0, r²SCAN-D4 10.1, LC-ωPBE-D3(BJ) 10.4, CCSD(T) 9.1 (on 188). Between like-charged cases that differ only in the ion or the ligand, the 2741 changes were off by 121% of their measured mean size, and 93% of the 1754 of a power of ten or more had the right sign. Within one oxidation state, the 2708 changes were off by 120% of their measured mean size, and 93% of the 1736 of a power of ten or more had the right sign. The check of ωB97M-V, whose marks were 2 powers of ten, 50% and 85%, was missed. For the 270 with a ligand that we class, like this one, as binding by one donor, the mean error was +6.9, with a standard deviation of 5.1. For the 51 with this case's charges, the mean error was +10.5, with a standard deviation of 5.4. For the 4 with this ion, the mean error was +12.3. For the 39 with this ligand, the mean error was +8.3, with a standard deviation of 4.2.", "log₁₀ K of binding": {"ωB97M-V": 18.4, "PBE0-D3(BJ)": 19.6, "r²SCAN-D4": 19.2, "LC-ωPBE-D3(BJ)": 18.8, "CCSD(T)": 20.2}, "agreement": "The 5 methods agree in sign, and span 1.8, or 10% of ωB97M-V's value. They share the structures and the model of the water, whose errors aren't in that spread.", "in_another_continuum": {"ωB97M-V in C-PCM": 22.2}}], "free_energy's_parts_kJ_per_mol": {"ωB97M-V energy in a vacuum": -1351.2, "ωB97M-V SMD solvation": 1248.3, "B3LYP-D4 nuclear motion, with spin and symmetry": -2.3, "total with no outer waters": -105.1, "ωB97M-V change to the model with outer waters": 80.1, "total with 12 outer waters": -25.1}, "species": [{"species": "[SnCl(H₂O)₅]³⁺", "spin": "singlet", "coordination_number": 6, "shape": "octahedral", "opposite_each_other": ["Cl and H₂O", "H₂O and H₂O", "H₂O and H₂O"], "bonds_to_the_centre": [{"donor": "Cl", "B3LYP-D4_lengths_Å": [2.323], "ωB97M-V_bond_orders": [0.87]}, {"donor": "H₂O", "B3LYP-D4_lengths_Å": [2.123, 2.125, 2.127, 2.128, 2.13], "ωB97M-V_bond_orders": [0.41, 0.41, 0.4, 0.41, 0.41]}], "ωB97M-V_charges_e": {"Sn": 1.95, "Cl": -0.34, "H₂O, on average": 0.28}, "most_positive_proton": {"on": "O", "ωB97M-V_charge_e": 0.474, "B3LYP-D4_bond_length_Å": 0.979}, "ωB97M-V_levels_eV": {"highest filled": -12.263, "lowest empty": -1.224}, "ωB97M-V_dipole_D": 17.06, "ωB97M-V_SMD_solvation_energy_kJ_per_mol": -2066.4, "CCSD_T1_diagnostic": 0.0118, "B3LYP-D4_zero_point_energy_kJ_per_mol": 336.5, "symmetry_number": 4, "searched": {"relaxations by the learned potential": 264, "constitutions ranked by DFT": 7, "forms that DFT began to relax": 6}, "other_forms": [{"form": "[SnCl(H₂O)₆]³⁺", "spin": "singlet", "shape": "pentagonal bipyramidal", "donors": {"Cl": 1, "H₂O": 6}, "free_energy_above_it_with_no_outer_waters_kJ_per_mol": {"ωB97M-V": 12.2, "PBE0-D3(BJ)": 16.9, "r²SCAN-D4": 8.5, "LC-ωPBE-D3(BJ)": 20.3}}], "forms_compared_with_outer_waters": {"about": "Each is from its own search, and as DFT left it. Their free energies are by ωB97M-V and the learned potential's vibrations, and are unsure by about 10 kJ/mol. ", "forms": [{"form": "[SnCl(H₂O)₅]³⁺", "spin": "singlet", "shape": "octahedral", "donors": {"Cl": 1, "H₂O": 5}, "free_energy_kJ_per_mol": 0}, {"form": "[SnCl(H₂O)₆]³⁺", "spin": "singlet", "shape": "pentagonal bipyramidal", "donors": {"Cl": 1, "H₂O": 6}, "free_energy_kJ_per_mol": 12}]}, "its_clusters_with_outer_waters": [{"hydrogen_bonds_given_to_the_outer_waters": 9, "hydrogen_bonds_taken_from_them": 1, "ωB97M-V_charge_on_them_e": 1.08, "B3LYP-D4_bonds_to_the_centre_Å": {"Cl": [2.373], "H₂O": [2.074, 2.107, 2.107, 2.111, 2.129]}, "ωB97M-V_chemical_potential_less_that_with_no_outer_waters_kJ_per_mol": -149.6}]}, {"species": "Cl⁻", "spin": "singlet", "ωB97M-V_most_negative_donor's_charge_e": -1.0, "ωB97M-V_levels_eV": {"highest filled": -8.9, "lowest empty": 2.17}, "ωB97M-V_dipole_D": 0.0, "ωB97M-V_SMD_solvation_energy_kJ_per_mol": -269.7, "CCSD_T1_diagnostic": 0.0066, "B3LYP-D4_zero_point_energy_kJ_per_mol": 0.0, "symmetry_number": 1, "its_clusters_with_outer_waters": [{"hydrogen_bonds_given_to_the_outer_waters": 0, "hydrogen_bonds_taken_from_them": 4, "ωB97M-V_charge_on_them_e": -0.25, "ωB97M-V_chemical_potential_less_that_with_no_outer_waters_kJ_per_mol": -32.2}, {"hydrogen_bonds_given_to_the_outer_waters": 0, "hydrogen_bonds_taken_from_them": 4, "ωB97M-V_charge_on_them_e": -0.27, "ωB97M-V_chemical_potential_less_that_with_no_outer_waters_kJ_per_mol": -30.5}, {"hydrogen_bonds_given_to_the_outer_waters": 0, "hydrogen_bonds_taken_from_them": 4, "ωB97M-V_charge_on_them_e": -0.26, "ωB97M-V_chemical_potential_less_that_with_no_outer_waters_kJ_per_mol": -31.9}]}, {"species": "[SnCl₂(H₂O)₄]²⁺", "spin": "singlet", "coordination_number": 6, "shape": "octahedral", "opposite_each_other": ["Cl and H₂O", "Cl and H₂O", "H₂O and H₂O"], "bonds_to_the_centre": [{"donor": "Cl", "B3LYP-D4_lengths_Å": [2.353, 2.353], "ωB97M-V_bond_orders": [0.8, 0.8]}, {"donor": "H₂O", "B3LYP-D4_lengths_Å": [2.156, 2.165, 2.17, 2.174], "ωB97M-V_bond_orders": [0.38, 0.37, 0.36, 0.36]}], "ωB97M-V_charges_e": {"Sn": 1.76, "Cl, on average": -0.39, "H₂O, on average": 0.25}, "most_positive_proton": {"on": "O", "ωB97M-V_charge_e": 0.467, "B3LYP-D4_bond_length_Å": 0.978}, "ωB97M-V_levels_eV": {"highest filled": -11.581, "lowest empty": -1.112}, "ωB97M-V_dipole_D": 18.93, "ωB97M-V_SMD_solvation_energy_kJ_per_mol": -1057.0, "CCSD_T1_diagnostic": 0.0119, "B3LYP-D4_zero_point_energy_kJ_per_mol": 275.4, "symmetry_number": 2, "searched": {"relaxations by the learned potential": 264, "constitutions ranked by DFT": 12, "forms that DFT began to relax": 7}, "other_forms": [{"form": "[SnCl₂(H₂O)₅]²⁺", "spin": "singlet", "shape": "pentagonal bipyramidal", "donors": {"Cl": 2, "H₂O": 5}, "free_energy_above_it_with_no_outer_waters_kJ_per_mol": {"ωB97M-V": 11.2, "PBE0-D3(BJ)": 16.1, "r²SCAN-D4": 9.3, "LC-ωPBE-D3(BJ)": 18.5}}], "B3LYP-D4_harmonic_wavenumbers_cm⁻¹": "87 95 108 127 135 146 156 183 192 197 208 223 238 320 340 370 384 399 407 528 571 584 614 785 814 860 902 1595 1611 1628 1631 3662 3664 3666 3673 3732 3734 3740 3743", "B3LYP-D4_atoms_Å": "Sn 0.000 0.000 0.000; Cl 2.140 -0.587 -0.782; Cl -1.123 -2.050 -0.270; O 0.596 2.050 0.410; O 0.496 -0.361 2.076; O -0.646 0.794 -1.898; O -1.864 0.835 0.733; H 0.880 2.607 -0.341; H -0.235 -0.265 2.718; H -0.143 1.542 -2.275; H -2.364 0.328 1.402; H -1.594 1.021 -1.977; H 1.265 0.111 2.454; H -1.827 1.759 1.047; H 1.235 2.192 1.136", "forms_compared_with_outer_waters": {"about": "Each is from its own search, and as DFT left it. Their free energies are by ωB97M-V and the learned potential's vibrations, and are unsure by about 10 kJ/mol. ", "forms": [{"form": "[SnCl₂(H₂O)₄]²⁺", "spin": "singlet", "shape": "octahedral", "donors": {"Cl": 2, "H₂O": 4}, "free_energy_kJ_per_mol": 0}, {"form": "[SnCl₂(H₂O)₅]²⁺", "spin": "singlet", "shape": "pentagonal bipyramidal", "donors": {"Cl": 2, "H₂O": 5}, "free_energy_kJ_per_mol": 20}]}, "its_clusters_with_outer_waters": [{"hydrogen_bonds_given_to_the_outer_waters": 8, "hydrogen_bonds_taken_from_them": 0, "ωB97M-V_charge_on_them_e": 0.89, "B3LYP-D4_bonds_to_the_centre_Å": {"Cl": [2.387, 2.395], "H₂O": [2.108, 2.132, 2.135, 2.164]}, "ωB97M-V_chemical_potential_less_that_with_no_outer_waters_kJ_per_mol": -110.1}], "the_first_cluster's_B3LYP-D4_atoms_Å": "Sn 0.000 0.000 0.000; Cl 2.209 -0.906 0.183; Cl -1.211 -2.047 0.199; O 0.892 1.962 -0.194; O -0.097 0.390 2.069; O 0.081 -0.150 -2.126; O -1.818 1.082 -0.286; H 1.259 2.114 -1.115; H -1.040 0.515 2.453; H 0.659 0.560 -2.532; H -2.678 0.757 0.146; H -0.832 -0.136 -2.601; H 0.440 1.192 2.404; H -1.720 2.062 -0.068; H 0.236 2.700 0.004; O -4.026 0.343 0.859; H -4.728 0.997 0.718; H -4.380 -0.523 0.506; O 1.050 2.488 3.055; H 0.209 3.000 3.135; H 1.580 2.967 2.399; O 1.706 1.866 -2.710; H 1.502 2.553 -3.364; H 2.663 1.621 -2.832; O -4.964 -1.939 -0.165; H -4.446 -2.158 -0.975; H -4.839 -2.698 0.426; O -2.939 -0.490 5.370; H -3.844 -0.375 5.701; H -2.828 -1.452 5.295; O -2.434 0.834 3.046; H -3.109 0.597 2.368; H -2.655 0.335 3.872; O -1.904 5.755 -0.985; H -1.197 6.124 -1.538; H -2.637 5.596 -1.601; O -2.187 -0.171 -3.317; H -2.681 -0.979 -3.031; H -2.718 0.576 -3.000; O -1.526 3.424 3.040; H -1.989 4.052 3.614; H -1.982 2.553 3.144; O 4.267 1.070 -2.907; H 4.691 1.217 -3.768; H 4.845 1.520 -2.270; O -1.141 3.518 0.353; H -1.321 3.647 1.316; H -1.420 4.334 -0.134; O -3.489 -2.448 -2.478; H -4.026 -2.853 -3.179; H -2.806 -3.109 -2.277"}], "run_times": ["a search by a learned potential (OrbMol-v2, with a cheap continuum), with single points by B3LYP-D4 in C-PCM water in PySCF, 3 runs (3 to 20 atoms): 18 to 179 s each on 8 vCPUs (AMD EPYC).", "relaxation of the likeliest forms by B3LYP-D4 in C-PCM water, in PySCF, 3 runs (15 to 20 atoms): 77 to 691 s each on 8 vCPUs (AMD EPYC, Intel Xeon).", "a search by a learned potential (OrbMol-v2, with a cheap continuum), with single points and forces by B3LYP-D4 in C-PCM water in PySCF, 2 runs (18 to 20 atoms): 129 to 141 s each on 8 vCPUs (Intel Xeon).", "relaxation of the likeliest forms by B3LYP-D4 in C-PCM water, in PySCF (3 atoms): 17 s on 4 vCPUs (AMD EPYC).", "vibrations by B3LYP-D4 in C-PCM water, in PySCF (3 atoms): 5 s on 4 vCPUs (AMD EPYC).", "def2-TZVPD single points in PySCF, in four functionals in SMD water, and in ωB97M-V also in C-PCM and a vacuum, 10 runs (1 to 20 atoms): 9 to 465 s each on 4 vCPUs (AMD EPYC, Intel Xeon).", "vibrations by B3LYP-D4 in C-PCM water, in PySCF, 4 runs (15 to 20 atoms): 185 to 381 s each on 16 vCPUs (AMD EPYC, Intel Xeon).", "a search of outer waters by a learned potential (OrbMol-v2, with a cheap continuum), 7 runs (37 to 56 atoms): 419 to 1,225 s each on 32 vCPUs (AMD EPYC, Intel Xeon).", "relaxation with outer waters by B3LYP-D4 in C-PCM water, in PySCF, 7 runs (37 to 56 atoms): 310 to 2,513 s each on 16 vCPUs (AMD EPYC, Intel Xeon).", "def2-TZVPD single points in PySCF, in three functionals in SMD water, 3 runs (51 to 54 atoms): 883 to 1,247 s each on 16 vCPUs (AMD EPYC).", "def2-TZVPD single points in PySCF, in three functionals in SMD water (56 atoms): 566 s on 32 vCPUs (AMD EPYC).", "vibrations with outer waters by B3LYP-D4 in C-PCM water, in PySCF, 7 runs (37 to 53 atoms): 642 to 2,500 s each on 32 vCPUs (AMD EPYC, Intel Xeon).", "single point by B3LYP-D4 in C-PCM water, in PySCF (1 atoms): 11 s on 4 vCPUs (AMD EPYC).", "def2-TZVPD single points in PySCF, in three functionals in SMD water, 3 runs (37 atoms): 535 to 639 s each on 8 vCPUs (AMD EPYC, Intel Xeon)."]}